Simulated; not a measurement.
{"defect": "a dangling bond on C, backed by three Si", "passivant": "Sb in place of the C", "place": "1.0 Å into the 4H-SiC from interface 2, the C face, (000-1), of 4H-SiC under SiO₂", "stack": "SiO₂ on the polar faces of 4H-SiC", "series": ["one dangling bond's passivants (at H185, a dangling bond on C, backed by three Si) in a stack of SiO₂ on the polar faces of 4H-SiC, by the passivant", "Sb in place of the C on the dangling bonds in a stack of SiO₂ on the polar faces of 4H-SiC"], "model": "The clean cell has 282 atoms and is 11.1 × 11.1 Å in the plane. It repeats 15 Å of 4H-SiC and 11 Å of amorphous SiO₂, with no vacuum. In the plane the 4H-SiC has r²SCAN's lattice constant (a = 3.078 Å). The film is one small, fully bonded network of about 2.2 g/cm³, which stands in for the glass. Interface 1 has 11 Si–O bonds to the film, with one C adatom on three Si. Interface 2 has eight C–Si and three C–O bonds to the film. The cell is one of 48 networks that were annealed by switching bonds under a model of springs, with eight H atoms on chosen sorts of site. The learned potential PET-MAD relaxed the lowest, and r²SCAN chose among eight for a low energy, a clean gap, a small field in the channel and a usual density. The cell was aged until 47 anneals and pushes with PET-MAD proposed nothing that r²SCAN put 0.01 eV lower. r²SCAN then relaxed its atoms and its period. A real interface has many local structures, and this is only one.", "method": "Plane-wave PAW DFT in our DFT code, with waves that fade out about a cutoff of 510 eV and end at 561, the one k-point (¼, ¼, ¼) and 0.01 eV of Gaussian smearing. The meta-GGA r²SCAN and the screened hybrid HSE06 each relaxed all the atoms, at a fixed lattice. The learned potential PET-MAD, which knows no charge, relaxed 12 starts of the bare defect and 17 with the passivant, and proposed their forms. Rough neutral single points, and then the relaxed states' orbitals, suggested which charges could be stable with the Fermi level between about -1.6 and 4.7 eV on HSE06's scale below. No charge past ±4 was tried, nor past ±2 in a cell that differs from the clean one only by an O atom or an added H. r²SCAN relaxed the likeliest forms, and any that were built by rule, with the charge +1, 0 or −1 when bare and +4, +3, +2, +1, 0 or −2 with the passivant. HSE06 relaxed the lowest of them, and further starts. Each charge's lowest state was then solved again with a free spin and a search for lower electronic states. A charge counts only if it stays at the defect, and its periodic images are removed by this study's own solution of Komsa and Pasquarello's model for layered dielectrics. The single points are only of the charges that HSE06 holds. So small a cell can't show a shallow level. A layer's band edges are calculated apart, in the same functional on a k-mesh, and lined up by the potential at its inner atoms. They are the bulk material's, and lack a thin layer's confinement, though a monolayer's are those of the lone sheet. A crystal's have r²SCAN's shift from spin–orbit coupling, which nothing else has, and a glass's lie in the tails of its bands. No energy has vibrations or temperature.", "known_errors": "Against 10 measured activation energies of H₂'s reaction with dangling bonds and of the H's loss, with zero-point terms, HSE06 was 0.35 eV off on average (16% of their size). That missed our marks, but beat predicting no change between like cases. The others' mean misses were: HISS 0.36 eV (17%), r²SCAN 0.39 eV (18%). At the Si and Ge of a channel, its barriers counted from H₂ in the gas were on average 0.33 eV too low (21%), and its energies to free an H atom 0.48 eV too high (18%). Some of the measured barriers count from H₂ dissolved in the oxide, which could move that first error by 0.1 eV (6%) either way. Those are all in Si, SiGe, SiC or SiO₂, and no other material's, passivant's or step's energy was checked. r²SCAN's anharmonic X–H stretches were on average 2.6% from 12 measured ones, some of them on free surfaces. That failed our check, as it did no better between like cases than predicting no change. Against 10 measured levels of dangling bonds at Si and SiC under SiO₂, HSE06 was 0.58 eV off on average (28% of the gap). That failed our check, as it did no better between like cases than predicting no change. On Si its +1/0 levels were on average 0.31 eV too low (28%), and its 0/−1 levels 0.13 eV too high (12%). On SiC those of a C adatom over a second-layer C, which may not be the measured centre, were 2.01 eV too high (62%). On the hollow site, which was tried afterwards, its +1/0 level was 0.43 eV too low (13%), and its 0/−1 level 0.92 eV too high (28%). Against 46 measured levels of main-group defects in bulk crystals, placed in the middle of such stacks' channels, HSE06 gave a value for 43, and was 0.13 eV off on average (7% of the gap). That missed our marks, but beat predicting no change between like cases. Against 24 measured levels of transition metals placed likewise, HSE06 was 0.18 eV off on average (13% of the gap). That passed our check. Against 9 measured levels in insulators, which are less surely assigned, HSE06 gave a value for 7, and was 0.54 eV off on average (8% of the insulator's calculated gap), mostly too low. That missed our marks, but beat predicting no change between like cases. Against 36 measured valence offsets at insulators, HSE06 was 0.73 eV off on average (36% of their size), mostly too low. That missed our marks, but beat predicting no change between like cases. HSE06's isotropic hyperfine couplings were a median of 22% from 9 measured ones. That missed our marks, but beat predicting no change between like cases. This stack's HSE06 barrier for holes from 4H-SiC into amorphous SiO₂, at its (0001) face, is 0.64 eV (23%) under the median of 4 laboratories' measurements, which span 1.1 eV. This stack's HSE06 barrier for electrons from the valence edge of 4H-SiC into amorphous SiO₂, at its (0001) face, is 0.72 eV (12%) under one laboratory's measurement. A 4×4 k-mesh moved r²SCAN's formation energies of seven defects by up to 0.03 eV (about 1%) in a stack on Si that is 12 Å wide, and a Si vacancy's by 0.18 eV (about 5%) in one of 11 Å. The search for forms had one round unless the method says two, and it can miss a lower one, above all in a glass. After one round, a harder search put some charge over 0.1 eV lower in r²SCAN in 18 of 70 random defects, by 0.55 eV on average (19% of those formation energies) and up to 1.3. After two, a third round did so in 8 of 50 others, by 0.47 eV on average (23% of those formation energies) and up to 1.0. A state with fewer than two unpaired electrons had our DFT code's light search for lower electronic states, and its standard one lowered none of 180 such states. In 139 defects, VASP's r²SCAN levels on the same structures differed by 0.02 eV on average (0.8% of the first layer's HSE06 gap). In 73 cases drawn at random, a wider search from another seed found a passivated form over 0.1 eV lower in r²SCAN for 21, by up to 3.44 eV (74% of its binding energy). In 69 cases, VASP's r²SCAN binding energy on the same structures differed by 0.03 eV on average (0.5%).", "notes": ["At a level outside the gap of 4H-SiC, one of the two charges would in time give its carrier to those bands. It stays at the defect here, since this thin cell's gap is wider or its own atoms hold it.", "With the passivant: The defect may have further levels in its own layer's wider gap, since a charge whose orbital lies in the bands of 4H-SiC can't be kept on it here.", "With the passivant: In charge +2 it lies 0.3 Å into the amorphous SiO₂ from interface 2, the C face, (000-1), of 4H-SiC under SiO₂.", "With the passivant: In charge +1 it lies 0.2 Å into the amorphous SiO₂ from interface 2, the C face, (000-1), of 4H-SiC under SiO₂.", "With the passivant: In charge 0 it lies 0.1 Å into the amorphous SiO₂ from interface 2, the C face, (000-1), of 4H-SiC under SiO₂."], "conventions": "Edges, levels and orbitals count from each functional's own valence edge of 4H-SiC, where that layer comes nearest to the bare defect. A built-in field makes that edge vary with depth, which moves any energy that changes the charge. A binding energy is what it takes to remove the passivant, and a reaction energy is negative where passivation gives energy off. A solid element has its r²SCAN structure, a dense k-mesh, and no spin unless it's Cr, Mn, Fe, Co or Ni. An energy at an edge or at mid-gap has the Fermi level there in 4H-SiC, and each defect in its lowest held charge. Atoms keep their numbers in the clean stack, added ones follow those, and z runs across the layers. Each near atom is at its periodic image nearest the defect, so a bond may cross the cell's edge. An IAO charge is an atom's charge in our DFT code's intrinsic atomic orbitals.", "band_edges_eV": {"HSE06": {"4H-SiC": {"valence": 0.0, "conduction": 3.13}, "amorphous SiO₂": {"valence": -2.36, "conduction": 5.11}}, "HISS": {"4H-SiC": {"valence": 0.0, "conduction": 3.67}, "amorphous SiO₂": {"valence": -2.67, "conduction": 5.87}}, "TASK": {"4H-SiC": {"valence": 0.0, "conduction": 2.96}, "amorphous SiO₂": {"valence": -2.12, "conduction": 6.38}}, "r²SCAN": {"4H-SiC": {"valence": 0.0, "conduction": 2.6}, "amorphous SiO₂": {"valence": -1.92, "conduction": 4.44}}, "G₀W₀ from HSE06, in the bulk crystal, on HSE06's scale, with no like correction to the defect's levels": {"known_error": "G₀W₀'s edges aren't shown to be better than the hybrids'. It has no vertex terms or vibrations, its gap of Si is 1.41 eV, or 26% over the 1.12 measured at room temperature, and a start from r²SCAN made seven crystals' gaps 6 to 15% narrower.", "4H-SiC": {"valence": -0.68, "conduction": 3.01}}}, "reaction_energy_at_mid-gap_eV": {"exchanging atoms with rhombohedral Sb and graphite": {"HSE06": 1.65, "HISS": 1.76, "r²SCAN": 1.87}}, "effect on the gap of 4H-SiC": {"bare, it has a deep level in the gap; with the passivant, it has a deep level in the gap": ["HSE06", "HISS", "TASK", "r²SCAN"]}, "lowest_held_charges_as_the_Fermi_level_rises_through_that_gap": {"bare": {"HSE06": ["0", "−1"], "HISS": ["0", "−1"], "TASK": ["0", "−1"], "r²SCAN": ["0", "−1"]}, "passivated": {"HSE06": ["+1", "0"], "HISS": ["+1", "0"], "TASK": ["+1", "0"], "r²SCAN": ["+1", "0"]}}, "charge_transition_levels_eV": {"bare": {"+1/0": {"HSE06": -0.19, "HISS": -0.16, "TASK": -0.34}, "0/−1": {"HSE06": 1.77, "HISS": 2.2, "TASK": 1.34, "r²SCAN": 1.37}}, "passivated": {"+2/+1": {"HSE06": -0.11, "HISS": -0.07, "TASK": -0.33}, "+1/0": {"HSE06": 0.53, "HISS": 0.65, "TASK": 0.3, "r²SCAN": 0.28}}}, "agreement_of_the_functionals": {"all_give_the_reaction_with_the_elements_one_sign": true}, "bare_at_mid-gap_in_HSE06": [{"charge": "0", "net_spin_moment_mu_B": 1, "atoms": [{"atom": "C4", "bonds_angstrom": {"Si30": 1.839, "Si18": 1.84, "Si21": 1.845}, "bond_angles_degrees": [113.6, 115.2, 115.6], "iao_charge": -0.83, "iao_charge_in_the_clean_stack": -0.99}], "largest_move_of_a_host_atom_angstrom": {"within 5 Å": 0.15, "beyond": 0.01}, "hirshfeld_spins": {"C4": 0.6}, "hyperfine_couplings_MHz": [{"atom": "C4", "isotope": "C-13", "isotropic": 101.3, "principal_values": [36.4, 36.4, 231.0]}, {"atom": "Si21", "isotope": "Si-29", "isotropic": 32.5, "principal_values": [31.5, 31.8, 34.3]}, {"atom": "Si18", "isotope": "Si-29", "isotropic": 31.4, "principal_values": [30.0, 30.7, 33.3]}, {"atom": "Si30", "isotope": "Si-29", "isotropic": 31.4, "principal_values": [29.9, 30.9, 33.2]}], "localised_orbitals": [{"eV": 2.23, "spin": "down", "filling": 0.0, "share_on_the_near_atoms": 0.86, "largest_shares": {"C4": 0.56}}], "included_correction_for_periodic_images_eV": 0.0}], "passivated_in_HSE06": [{"charge": "+2", "net_spin_moment_mu_B": 0, "atoms": [{"atom": "Sb283", "bonds_angstrom": {"Si18": 2.517, "Si21": 2.578, "Si30": 2.735}, "bond_angles_degrees": [77.6, 77.9, 85.3], "iao_charge": 0.47}], "new_bonds_angstrom": {"Si18–Sb283": 2.52, "Si21–Sb283": 2.58, "Si30–Sb283": 2.73}, "largest_move_of_a_host_atom_angstrom": {"within 5 Å": 0.21, "beyond": 0.12}, "localised_orbitals": [{"eV": 0.09, "spin": "both", "filling": 0.0, "share_on_the_near_atoms": 0.72, "largest_shares": {"Sb283": 0.27, "Si30": 0.1, "C8": 0.06, "C15": 0.06}}], "included_correction_for_periodic_images_eV": 0.39}, {"charge": "+1", "net_spin_moment_mu_B": 1, "atoms": [{"atom": "Sb283", "bonds_angstrom": {"Si18": 2.469, "Si21": 2.512, "Si30": 2.575}, "bond_angles_degrees": [81.8, 81.9, 86.3], "iao_charge": 0.25}], "new_bonds_angstrom": {"Si18–Sb283": 2.47, "Si21–Sb283": 2.51, "Si30–Sb283": 2.57}, "largest_move_of_a_host_atom_angstrom": {"within 5 Å": 0.23, "beyond": 0.11}, "hirshfeld_spins": {"Sb283": 0.3, "Si30": 0.1, "C15": 0.07, "C3": 0.06}, "hyperfine_couplings_MHz": [{"atom": "Sb283", "isotope": "Sb-121", "isotropic": -34.0, "principal_values": [-327.8, -321.9, 547.5]}, {"atom": "Si30", "isotope": "Si-29", "isotropic": -12.5, "principal_values": [-44.5, 2.6, 4.4]}, {"atom": "C15", "isotope": "C-13", "isotropic": 25.4, "principal_values": [17.2, 17.4, 41.6]}, {"atom": "C8", "isotope": "C-13", "isotropic": 19.2, "principal_values": [11.8, 11.9, 33.8]}], "localised_orbitals": [{"eV": 0.7, "spin": "down", "filling": 0.0, "share_on_the_near_atoms": 0.77, "largest_shares": {"Sb283": 0.26, "Si30": 0.11, "C15": 0.06, "Si21": 0.06}}], "included_correction_for_periodic_images_eV": 0.09}, {"charge": "0", "net_spin_moment_mu_B": 0, "atoms": [{"atom": "Sb283", "bonds_angstrom": {"Si18": 2.429, "Si21": 2.454, "Si30": 2.458}, "bond_angles_degrees": [85.2, 85.5, 86.1], "iao_charge": 0.05}], "new_bonds_angstrom": {"Si18–Sb283": 2.43, "Si21–Sb283": 2.45, "Si30–Sb283": 2.46}, "largest_move_of_a_host_atom_angstrom": {"within 5 Å": 0.26, "beyond": 0.11}, "localised_orbitals": [{"eV": 0.16, "spin": "both", "filling": 1.0, "share_on_the_near_atoms": 0.68, "largest_shares": {"Sb283": 0.24, "Si18": 0.1, "C14": 0.09, "C3": 0.05}}, {"eV": 0.4, "spin": "both", "filling": 1.0, "share_on_the_near_atoms": 0.69, "largest_shares": {"Sb283": 0.2, "Si30": 0.09, "C3": 0.07, "C15": 0.06}}], "included_correction_for_periodic_images_eV": 0.0, "near_atoms_angstrom": {"Sb283": [0.0, 0.0, 0.0], "Si18": [-0.41, -1.78, 1.6], "Si21": [1.87, 0.64, 1.45], "Si30": [-1.37, 1.38, 1.5], "O282": [-1.85, 1.73, -1.55], "O273": [2.0, -1.02, -1.95], "O271": [-2.01, -2.22, -0.47], "O251": [0.64, 2.55, -1.52], "Si198": [-0.84, 2.89, -0.95], "C14": [-2.12, -2.19, 0.96], "C3": [0.84, -2.99, 0.88], "C8": [3.09, -0.61, 0.75], "O256": [0.54, -3.16, -0.53], "C15": [-3.06, 0.86, 0.84], "C1": [-0.86, 3.07, 0.91], "O261": [-0.43, -2.06, -2.61], "Si209": [3.15, -0.26, -1.12]}}], "charges_tried_and_not_held_with_the_passivant": {"r²SCAN": {"+4": "a hole lay in the stack's own filled states, wholly or in part", "+3": "a hole lay in the stack's own filled states, wholly or in part", "+2": "a hole lay in the stack's own filled states, wholly or in part", "−2": "an electron lay in the stack's own empty states, wholly or in part"}}, "run_times": ["r²SCAN relaxation in our DFT code, 4 runs (281 to 282 atoms): 48 to 110 s each on 16 vCPUs (AMD EPYC).", "search of the defect's forms with the learned potential PET-MAD, 2 runs (281 atoms): 245 to 318 s each on 16 vCPUs (AMD EPYC).", "r²SCAN single point with a search for lower states in our DFT code, 4 runs (281 to 282 atoms): 83 to 288 s each on 16 vCPUs (AMD EPYC).", "r²SCAN rough single points on the proposed forms in our DFT code, 3 runs (281 atoms): 38 to 149 s each on 16 vCPUs (AMD EPYC, Intel Xeon, Intel Xeon 6975P-C).", "HSE06 relaxation in our DFT code (282 atoms): 221 s on 16 vCPUs (AMD EPYC).", "HSE06 single point with a search for lower states in our DFT code, 4 runs (281 to 282 atoms): 29 to 37 s each on one H200.", "HSE06 relaxation in our DFT code, 3 runs (281 atoms): 14 to 25 s each on one H200.", "HISS single point with a search for lower states in our DFT code, 4 runs (281 to 282 atoms): 48 to 66 s each on one H200.", "TASK single point with a search for lower states in our DFT code, 4 runs (281 to 282 atoms): 84 to 507 s each on 16 vCPUs (AMD EPYC).", "r²SCAN relaxation in our DFT code, 23 runs (281 atoms): 11 to 28 s each on one H100.", "r²SCAN single point with a search for lower states in our DFT code, 8 runs (281 atoms): 12 to 30 s each on one H100.", "HSE06 relaxation in our DFT code, 3 runs (281 atoms): 14 to 27 s each on one H100.", "HSE06 single point with a search for lower states in our DFT code, 3 runs (281 atoms): 35 to 36 s each on one H100.", "HISS single point with a search for lower states in our DFT code, 3 runs (281 atoms): 51 to 59 s each on one H100.", "TASK single point with a search for lower states in our DFT code, 3 runs (281 atoms): 12 to 15 s each on one H100."]}